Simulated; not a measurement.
{"fragment": "Hf(NH)Br", "formula": "HfHNBr", "face": "HfN(100)", "about": "Part of a network of reactions for the thermal atomic layer deposition of HfN on itself. The slab was cut from the crystal at rev-vdW-DF2's lattice (a = 4.529 Å), and is 6.9 Å thick, with its lowest 50% of atoms held and Hf and N outermost. In rev-vdW-DF2 it had the lowest surface energy of 6 endings with the film's own formula, of 6 low-index faces that aren't polar, each in its smallest cell. In rev-vdW-DF2's tests of this slab with Cl, CO and an adatom, a finer k-mesh than the energies' moved an energy of adsorption by up to 0.02 eV (1.1%), a wider cell (where the site was the same) by 0.01 eV (0.6%), and more held layers by 0.07 eV (3.0%), where the percentages are of those energies' mean size. Its low work function can bring the program's warning of density in the vacuum, but 7.5 Å more vacuum moved the energies of NH₃, NH₂ and Br by at most 0.001 eV (0.1% of their binding). Vibrations are taken on a rigid slab, so by the reduced mass the stretch of a bond to one of its N, other than H's, can be a quarter or more too low.", "method": "Plane-wave PAW DFT. rev-vdW-DF2 made the structures and vibrations, from starts that learned potentials proposed, and r²SCAN+rVV10, optB88-vdW and RPBE are single points on those structures. optB88-vdW is close kin to rev-vdW-DF2, so their agreement shows little, and RPBE has no dispersion, so it binds large fragments too weakly. A star marks what is adsorbed. Each fragment is alone in its cell on a clean face, where a film that grows is crowded and rough. Energies are electronic, with no zero-point energy unless they say so. The slab is Hf40N40, with its lowest 40 atoms held, in a cell of 1.03 nm² by 22.5 Å, with a dipole correction. Its k-mesh is 2×2 shifted for structures and 3×3 for energies, which are extrapolated from a Gaussian smearing of 0.2 eV. Each energy had a search for lower electronic states. rev-vdW-DF2's also tested for a magnet, and the other methods have spin only where it found one. Free molecules and solids were relaxed in rev-vdW-DF2 too, in cells and meshes of their own, and each method has one cutoff for them and the slab. Atoms count as bonded within 1.22 times the sum of their covalent radii plus 0.1 Å, and hollows of different stacking aren't told apart. Wavenumbers are with the slab held still, so by the reduced mass the stretch of a bond to one of its atoms is too low, by up to about half where that atom is much the lighter.", "search": "The learned potential PET-MAD relaxed 112 starts, which were made by docking it at random sites. It then tried 64 changes to the lowest. Another learned potential relaxed 144 more starts. DFT relaxed 2 of the proposed structures.", "known_errors": ["Against 9 binding energies of H, O and small molecules on Ru, Rh and Ir, derived from measurements, the mean absolute error was 0.33 eV (29% of the mean size) in rev-vdW-DF2, 0.49 (43%) in r²SCAN+rVV10, 0.33 (29%) in optB88-vdW and 0.29 (25%) in RPBE. In rev-vdW-DF2, all of them were too strong. RPBE's error is mostly that of NH₃ and two alkanes, which it binds too weakly or not at all. In rev-vdW-DF2, 7 differences between them of over 0.2 eV (0.61 on average) were 25% off, and 100% had the right sign. So rev-vdW-DF2 missed our pass mark (0.2 eV and 25%, with differences under 50% off and 85% right in sign). Trends between faces are barely tested. No measured case had a halogen, a precursor or a large ligand, or was on Mo or a compound.", "In all 26 whole reactions that were checked against tabulated enthalpies (of metal halides, carbonyls and RuO₄), all four methods put the way from the gaseous precursor to the film too far uphill, by a mean 1.6 to 1.9 eV a molecule (47% to 57% of the mean size). Their spread doesn't show this error, and how it's shared among the steps is unknown.", "A random 75 early fragments were searched again, about three times as hard and from another seed. In rev-vdW-DF2 that found a state over 0.1 eV lower (3% of a mean formation energy) in 6 of them, by at most 0.8 eV. The larger ones among them had had about 50 to 65 starts on PET-MAD, where later ones have 112."], "formation_energy_eV": {"reaction": "Hf(solid) + HBr(g) + NH3(g) → Hf(NH)Br* + 1.5 H2(g)", "rev-vdW-DF2": -3.38, "r²SCAN+rVV10": -3.8, "optB88-vdW": -3.7, "RPBE": -2.52, "range": "1.28 eV, 38% of their mean size (0.42 eV without RPBE)", "signs": "agree"}, "in_rev-vdW-DF2": {"bonded": "Hf to 4 Hf and 1 N; Br to 1 Hf; N to 1 Hf", "bonds_to_the_slab_Å": {"Hf1–N(s)": [2.07], "Hf1–Hf(s)": [3.05, 3.16, 3.16, 3.18], "Br2–Hf(s)": [2.87], "N3–Hf(s)": [2.13]}, "own_bonds_Å": {"Hf1–Br2": 2.67, "Hf1–N3": 1.98, "N3–H4": 1.02}, "bader_charge_e": -0.59, "bader_charges_e": {"Hf1": 1.25, "Br2": -0.72, "N3": -1.48, "H4": 0.35}, "work_function_eV": {"clean": 2.87, "with_it": 3.39}, "d_band_centre_of_the_bonded_atoms_when_clean_eV": 1.44, "largest_move_of_a_slab_atom_Å": 0.24, "wavenumbers_cm-1": "44 71 74 96 152 160 196 405 420 568 642 3442", "poses_and_their_eV_above_it_on_the_structures_mesh": [["Hf to 4 Hf and 1 N; Br to 1 Hf; N to 1 Hf", 0.0], ["Hf to 4 Hf and 1 N; Br to 1 Hf; N to 1 Hf", 0.63]], "structure_Å": "Hf1 0.00 0.00 2.07; Br2 2.29 -1.14 2.81; N3 -1.77 0.88 2.19; H4 -2.44 1.20 2.89; Hf(s) -1.02 -2.11 -0.05; Hf(s) 1.08 2.08 -0.05; Hf(s) -2.07 1.04 0.09; Hf(s) 2.12 -1.06 -0.06; N(s) 0.02 -0.01 0.00"}, "run_times": ["a search for a fragment's poses with the learned potential PET-MAD (84 atoms): 349 s on 16 vCPUs (Intel Xeon).", "relaxations with a learned potential, and not DFT (84 atoms): 19 s on one shared H100.", "rev-vdW-DF2 relaxation of a slab, 3 runs (80 to 84 atoms): 41 to 282 s each on 16 vCPUs (AMD EPYC, Intel Xeon).", "rev-vdW-DF2 single point on a slab, with a search for lower electronic states, 3 runs (80 to 84 atoms): 29 to 632 s each on 16 vCPUs (AMD EPYC, Intel Xeon).", "r²SCAN+rVV10 single point on a slab, with a search for lower electronic states, 2 runs (80 to 84 atoms): 242 to 399 s each on 16 vCPUs (Intel Xeon).", "optB88-vdW single point on a slab, with a search for lower electronic states, 2 runs (80 to 84 atoms): 164 to 209 s each on 16 vCPUs (Intel Xeon).", "RPBE single point on a slab, with a search for lower electronic states, 2 runs (80 to 84 atoms): 51 to 131 s each on 16 vCPUs (AMD EPYC, Intel Xeon).", "rev-vdW-DF2 force constants of an adsorbate by finite differences in the DFT code (84 atoms): 364 s on 16 vCPUs (AMD EPYC)."]}